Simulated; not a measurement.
{"formula": "MgZnTeSe", "space_group": "R3m", "property": "refractive index and optical absorption", "method": {"name": "r²SCAN+rVV10 by independent particles, moved to HSE06's gap, without excitons, local fields, phonons or spin–orbit coupling", "program": "dft", "known_error": "In our tests on 54 crystals with direct gaps over 1.2 eV, it missed the refractive index measured below the gap by 3% on average, while Abbe numbers were about a quarter too high, and absorption near the edge was often only half the measured."}, "notes": ["If p, d or f levels of Te form a band edge, spin–orbit coupling mixes them, which can shrink the spread between polarisations.", "The onsets share the error of HSE06's gap. In our tests on 150 semiconductors to which it gave 1 to 4 eV, HSE06 missed the measured gap by 0.3 eV on average, and was up to about 1 eV too narrow in ionic ones.", "The remaining notes are on the crystal's structure and ground state.", "The gap in r²SCAN+rVV10 is typically 20 to 30% too narrow, by our tests.", "With spin–orbit coupling a gap in r²SCAN+rVV10 is usually too narrow, so it needn't be nearer the real one than the gap without."], "caution": "Some of these results are doubtful; see the notes after them.", "structure": {"cell": {"a": 4.262, "c": 20.82}, "sites": [["Mg", "3a", 0, 0, 0], ["Zn", "3a", 0, 0, 0.4881], ["Te", "3a", 0, 0, 0.8654], ["Se", "3a", 0, 0, 0.3701]], "relaxed_in": "r²SCAN+rVV10", "starting_structure": "a calculated one, made by putting other elements into a structure from the Materials Project or the Crystallography Open Database and relaxing it with the learned potential PET-OMat"}, "values": {"refractive_index_at_long_wavelengths": 2.41, "electronic_permittivity": 5.82, "refractive_index_at_589_nm": 2.58, "refractive_index_at_589_nm_by_polarisation": {"across c": 2.61, "along c": 2.52}, "birefringence_at_long_wavelengths": 0.053, "birefringence_at_589_nm": 0.09, "abbe_number": null, "onset_of_direct_absorption_at_1_per_μm_eV": 2.61, "onset_above_band_gap_eV": 0.07, "onset_of_direct_absorption_at_10_per_μm_eV": 3.46, "direct_absorption_at_589_nm_per_μm": 0, "efficiency_of_an_ideal_solar_cell_0.5_μm_thick_by_direct_absorption_percent": 9.6}, "ground_state": {"method": "r²SCAN+rVV10", "program": "dft", "energy_above_hull_meV_per_atom": 38, "magnetic_order": "none"}, "notes_on_the_results": {"notes": ["Every transition is moved up by 0.37 eV, which makes the least direct gap 2.54 eV, as in HSE06. That is also its band gap.", "The transition across r²SCAN+rVV10's least direct gap, at Γ, is allowed: its Kane energy 2|p|²/m is 7.1 eV, as a mean over polarisations (11 across c and 0.00 along c). That is summed over the 2 transitions within about 0.03 eV of the lowest.", "Some polarisation reaches 1 per μm at 2.58 eV, and at 2.98 eV all of them do, a spread of 0.40 eV. By axis, it is first reached at 2.58 eV across c and 2.98 eV along c.", "Up to 10 eV, the mean ε₂, smoothed, has peaks of 12 at 5.9 eV and 8.9 at 7.1 eV.", "The mean index rises by 0.1875 from 656 to 486 nm, for an Abbe number of 8.5, which doesn't count, since the crystal absorbs at or near those wavelengths.", "Sunlight (AM1.5G) offers 5.7 mA/cm² above the band gap of 2.54 eV, of which a film 500 nm thick on a mirror, with no reflection at its front, absorbs 4.7. With only the radiative loss of a perfect absorber with that gap, a film's efficiency would be 9.6%.", "Spin–orbit coupling, which is left out, narrows the least direct gap by 0.29 eV, and may move the onsets by as much."]}, "run_times": {"this_property": ["HSE06 single point (4 atoms, 108 k-points): 9 s on 16 vCPUs (AMD EPYC).", "r²SCAN+rVV10 single point with independent-particle optics, 2 runs (4 atoms, 196 k-points): 10 s (1 k-point for the optics, 9 empty bands) and 73 s (21 empty bands) on 4 vCPUs (AMD EPYC).", "Together these used 7.9 vCPU-minutes."]}}